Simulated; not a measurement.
{"formula": "MoRhIr6", "space_group": "P-6m2", "property": "plasma frequency and Fermi velocity", "method": {"name": "r²SCAN", "program": "The DFT code and BoltzTraP2 26.3.1", "known_error": "In our tests on 28 metals, its plasma frequencies missed the measured ones by 13% in the median and were mostly too high, most of all in the magnets Fe and FeSn, at 1.7 and 2.6 times the measured."}, "notes": ["BoltzTraP2 interpolated the bands from 152 irreducible k-points. The sums over the Fermi surface are at 300 K, without spin–orbit coupling. The plasma frequency is Drude's, unscreened. All electrons are taken to have one mean free path λ, which isn't calculated. Correlations that make electrons heavier are left out."], "values": {"plasma_frequency_eV": 5.87, "rms_fermi_velocity_1e5_m_per_s": 4.35, "resistivity_times_mean_free_path_1e-16_ohm_m2": 6.88, "lowest_plasma_frequency_eV": 5.43, "highest_plasma_frequency_eV": 6.66, "resistivity_times_mean_free_path_along_best_axis_1e-16_ohm_m2": 5.24, "resistivity_times_mean_free_path_along_worst_axis_1e-16_ohm_m2": 8.15}, "structure": {"cell": {"a": 5.489, "c": 4.375}, "sites": [["Mo", "1a", 0, 0, 0], ["Rh", "1d", "1/3", "2/3", 0.5], ["Ir", "3j", 0.4989, 0.5011, 0], ["Ir", "3k", 0.8315, 0.1685, 0.5]], "relaxed_in": "r²SCAN", "starting_structure": "a calculated one from the Alexandria database"}, "ground_state": {"method": "r²SCAN", "program": "dft", "energy_above_hull_meV_per_atom": 53, "magnetic_order": "none"}, "notes_on_the_results": {"notes": ["The plasma frequency is 5.43 eV in the ab plane and 6.66 along c, with a root mean square of 5.87. On their own k-mesh, these sums have 1.00 states per eV and atom at the Fermi level.", "The resistivity times λ is 8.15 × 10⁻¹⁶ Ω m² in the ab plane and 5.24 along c, with a harmonic mean of 6.88."]}, "run_times": {"this_property": ["r²SCAN single point with band energies, 2 runs (8 atoms, 441 k-points): 48 s (bands at 72 k-points) and 75 s (bands at 152 k-points) on 4 vCPUs (Intel Xeon).", "r²SCAN single point with band energies (8 atoms, 441 k-points, bands at 320 k-points): 11 s on 16 vCPUs (AMD EPYC).", "BoltzTraP2, band interpolation and Boltzmann transport, 2 runs (8 atoms, 11 bands): 8 s (72 irreducible k-points) and 10 s (152 irreducible k-points) on 4 vCPUs (Intel Xeon).", "Together these used 12 vCPU-minutes."]}}